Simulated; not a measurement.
{"formula": "MgPt2Si2", "space_group": "C2/m", "property": "plasma frequency and Fermi velocity", "method": {"name": "r²SCAN", "program": "The DFT code and BoltzTraP2 26.3.1", "known_error": "In our tests on 28 metals, its plasma frequencies missed the measured ones by 13% in the median and were mostly too high, most of all in the magnets Fe and FeSn, at 1.7 and 2.6 times the measured."}, "notes": ["BoltzTraP2 interpolated the bands from 1789 irreducible k-points. The sums over the Fermi surface are at 300 K, without spin–orbit coupling. The plasma frequency is Drude's, unscreened. All electrons are taken to have one mean free path λ, which isn't calculated. Correlations that make electrons heavier are left out."], "structure": {"cell": {"a": 5.49, "b": 6.85, "c": 4.81, "beta": 114.37}, "sites": [["Mg", "2a", 0, 0, 0], ["Pt", "4h", 0, 0.2088, 0.5], ["Si", "4i", 0.3946, 0, 0.7254]], "relaxed_in": "r²SCAN", "starting_structure": "a calculated one from the Alexandria database"}, "values": {"plasma_frequency_eV": 4.58, "rms_fermi_velocity_1e5_m_per_s": 7.11, "resistivity_times_mean_free_path_1e-16_ohm_m2": 17.4, "lowest_plasma_frequency_eV": 3.94, "highest_plasma_frequency_eV": 5.26, "resistivity_times_mean_free_path_along_best_axis_1e-16_ohm_m2": 13.3, "resistivity_times_mean_free_path_along_worst_axis_1e-16_ohm_m2": 23.0}, "ground_state": {"method": "r²SCAN", "program": "dft", "energy_above_hull_meV_per_atom": 43, "magnetic_order": "none"}, "notes_on_the_results": {"notes": ["The plasma frequency is 5.26 eV at 13° from the normal to the ab plane, 4.43 along b and 3.94 at 13° from a, with a root mean square of 4.58. On their own k-mesh, these sums have 0.26 states per eV and atom at the Fermi level.", "The resistivity times λ is 13.3 × 10⁻¹⁶ Ω m² at 11° from the normal to the ab plane, 18.6 along b and 23.0 at 11° from a, with a harmonic mean of 17.4."]}, "run_times": {"this_property": ["r²SCAN single point with band energies, 3 runs (5 atoms, 567 k-points): from 14 s (bands at 300 k-points) to 16 s (bands at 320 k-points) on 4 vCPUs (AMD EPYC), summing to 46 s.", "r²SCAN single point with band energies, 2 runs (5 atoms, 567 k-points): 8 s (bands at 666 k-points) and 12 s (bands at 1,789 k-points) on 16 vCPUs (AMD EPYC).", "BoltzTraP2, band interpolation and Boltzmann transport, 3 runs (5 atoms, 3 bands): from 11 s (300 irreducible k-points) to 18 s (1,789 irreducible k-points) on 4 vCPUs (AMD EPYC), summing to 41 s.", "Together these used 11 vCPU-minutes."]}}